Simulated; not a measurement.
{"formula": "FeAuAl2", "space_group": "P4/mmm", "property": "magnetic moments under pressure", "method": {"name": "r²SCAN, from cells of slightly less and more volume with the shape and atoms relaxed, at 0 K", "program": "dft", "known_error": "In our tests of r²SCAN on three strongly magnetic metals, the net moment's fall with pressure was within 12% of the measured one in two of them, but three times too small in YFe₂, and in 29 crystals whose d ln m/d ln V was 1 or more, another meta-GGA found no magnetic order in half, and typically differed by a factor of two in the rest."}, "notes": ["The values leave out spin–orbit coupling.", "The remaining notes are on the crystal's structure and ground state.", "r²SCAN puts the magnetic metals Cr, Fe and Co too low in energy beside many of their compounds, so one that has been made can seem unstable, most of all where that element is among its competing phases.", "r²SCAN can give a metal moments that are too large, or that the real one lacks, and can choose the wrong order."], "structure": {"cell": {"a": 3.022, "c": 6.088}, "sites": [["Fe", "1a", 0, 0, 0], ["Au", "1b", 0, 0, 0.5], ["Al", "2h", 0.5, 0.5, 0.2173]], "relaxed_in": "r²SCAN", "starting_structure": "a calculated one from the Alexandria database"}, "values": {"log_moment_slope_with_log_volume": 2.25, "hydrostatic_bulk_modulus_GPa": 141}, "ground_state": {"method": "r²SCAN", "program": "dft", "energy_above_hull_meV_per_atom": 76, "magnetic_order": "antiferromagnetic"}, "notes_on_the_results": {"notes": ["With 2% less and more volume (steps of 0.02 in ln V), and the shape and atoms relaxed, in the same magnetic order, the pressure changes by +2.95 and −2.68 GPa, which is a bulk modulus of 141 GPa. Each 1% of volume changes a by 0.32% and c by 0.36%.", "The integral of the spin density's size, which is 0.44 μB per atom, changes by −4.54% when squeezed and by +4.47% when stretched, so d ln m/d ln V is 2.25."]}, "run_times": {"this_property": ["r²SCAN relaxation in a fixed cell, 7 runs (8 atoms, 768 k-points, spin-polarised): from 7 s (1 step) to 13 s (3 steps) on 16 vCPUs (AMD EPYC), summing to 64 s."]}}